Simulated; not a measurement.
{"formula": "Li2PtP2", "space_group": "P4/mbm", "property": "Bader charges", "method": {"name": "r²SCAN, with Bader's analysis of the density", "program": "our DFT code", "known_error": "In our tests on over 100 crystals, our DFT code's and VASP's mean charges of an element differed by 0.01 e in the median, and by about 0.3 e at most, in perchlorates, where our DFT code's match a calculation with all the electrons."}, "notes": ["A Bader charge is not an oxidation state: in a salt it's usually smaller, and in an alloy it also counts how the atoms share the space.", "Our own script averages the atoms' charges, and gives any maximum of the density on a bond between two like atoms of a non-metal or metalloid to those atoms.", "Electrons between the atoms, as in an electride, count as an atom's unless the density has a maximum there.", "The values leave out spin–orbit coupling."], "values": {"mean_charges_e": {"Li": 0.88, "Pt": -0.59, "P": -0.59}, "mean_basin_volumes_Å3": {"Li": 3.6, "Pt": 24.5, "P": 21.5}}, "structure": {"cell": {"a": 5.974, "c": 4.186}, "sites": [["Li", "4g", 0.1771, 0.6771, 0], ["Pt", "2b", 0, 0, 0.5], ["P", "4h", 0.3696, 0.8696, 0.5]], "relaxed_in": "r²SCAN", "starting_structure": "a calculated one from the Alexandria database"}, "ground_state": {"method": "r²SCAN", "program": "our DFT code", "energy_above_hull_meV_per_atom": 58, "magnetic_order": "none"}, "notes_on_the_results": {"notes": ["The remaining notes are on the crystal's structure and ground state.", "The crystal lies 58 meV per atom above another structure of this formula, one from our own calculations in space group P2_1/c."]}, "run_times": {"this_property": ["Our DFT code, r²SCAN single point with Bader charges (10 atoms, 588 k-points): 19 s on 4 vCPUs (Intel Xeon)."]}}